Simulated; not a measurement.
{"formula": "C15H14N4O4", "space_group": "P-1", "property": "effective masses", "method": {"name": "r²SCAN+rVV10 without spin–orbit coupling or phonons, as the bare bands' conductivity masses, averaged over each edge's carriers at 300 K", "program": "The DFT code and BoltzTraP2 26.3.1"}, "notes": ["A carrier's mass is the harmonic mean over directions.", "The distance to the next band is the least at one k-point, among the states within 0.1 eV of the edge.", "A density-of-states mass gives the effective density of states at 300 K, and can lie under the conductivity mass where a band isn't parabolic.", "Values are capped at 50 mₑ. A heavier mass is only rough, and the interpolation's noise can make it far too light.", "Coordinates of k are in the reciprocal axes of the conventional cell."], "caution": "The crystal's structure or ground state is in some doubt; see the notes after the results.", "values": {"electron_mass_mₑ": 9.2, "electron_masses_by_direction_mₑ": {"at 12° from a": 3.7, "at 14° from the normal to the ac plane": 20, "normal to the ab plane": "over 50"}, "electron_density_of_states_mass_mₑ": 8.0, "effective_density_of_conduction_states_at_300_K_per_cm3": 5.7e+20, "conduction_bottom_at": "zone-boundary point k = (0, 0, 0.5)", "distance_to_the_next_conduction_band_eV": 0.02, "hole_mass_mₑ": 4.5, "hole_masses_by_direction_mₑ": {"at 3° from b": 2.1, "at 14° from c": 6.0, "at 13° from the normal to the bc plane": "over 50"}, "hole_density_of_states_mass_mₑ": 6.2, "effective_density_of_valence_states_at_300_K_per_cm3": 3.9e+20, "valence_top_at": "zone-boundary point k = (0, 0.5, −0.5)", "distance_to_the_next_valence_band_eV": 0.22}, "structure": {"cell": {"a": 7.555, "b": 9.164, "c": 10.042, "alpha": 97.06, "beta": 93.96, "gamma": 97.71}, "sites": [["C", "2i", 0.0371, 0.2297, 0.2928], ["C", "2i", 0.0284, 0.6394, 0.6634], ["C", "2i", 0.0347, 0.9024, 0.6644], ["C", "2i", 0.1641, 0.6408, 0.5767], ["C", "2i", 0.1712, 0.9038, 0.5781], ["C", "2i", 0.2372, 0.7731, 0.5334], ["C", "2i", 0.3087, 0.6744, 0.3095], ["C", "2i", 0.3242, 0.2906, 0.956], ["C", "2i", 0.3491, 0.7513, 0.9204], ["C", "2i", 0.3837, 0.7715, 0.4371], ["C", "2i", 0.3898, 0.3779, 0.0821], ["C", "2i", 0.419, 0.1848, 0.895], ["C", "2i", 0.4191, 0.8351, 0.0435], ["C", "2i", 0.4428, 0.6481, 0.8596], ["C", "2i", 0.4436, 0.2708, 0.5004], ["H", "2i", 0.0159, -0.0044, 0.3015], ["H", "2i", 0.0248, 0.4647, 0.3037], ["H", "2i", 0.1427, 0.2286, 0.2252], ["H", "2i", 0.1846, 0.6998, 0.2603], ["H", "2i", 0.2128, 0.5378, 0.5419], ["H", "2i", 0.2253, 1.0072, 0.5438], ["H", "2i", 0.1853, 0.5037, 0.1027], ["H", "2i", 0.2219, 0.7697, 0.8742], ["H", "2i", 0.3416, 0.2729, 0.5723], ["H", "2i", 0.3647, 0.1202, 0.8001], ["H", "2i", 0.411, 0.8845, 0.41], ["H", "2i", 0.3909, 0.5836, 0.7644], ["H", "2i", 0.3919, 0.1911, 0.4122], ["H", "2i", 0.4673, 0.3805, 0.4677], ["O", "2i", 0.058, 0.3849, 0.9432], ["O", "2i", 0.1278, 0.2536, 0.7653], ["O", "2i", 0.1676, 0.9501, 0.0557], ["O", "2i", 0.3832, 0.017, 0.2149], ["N", "2i", 0.1606, 0.3099, 0.8834], ["N", "2i", 0.3055, 0.4843, 0.1445], ["N", "2i", 0.3167, 0.9411, 0.1088], ["N", "2i", 0.3858, 0.5659, 0.2617]], "relaxed_in": "r²SCAN+rVV10", "starting_structure": "a measured one from the Crystallography Open Database"}, "ground_state": {"method": "r²SCAN+rVV10", "program": "dft", "energy_above_hull_meV_per_atom": 407, "magnetic_order": "none"}, "notes_on_the_results": {"notes": ["Electrons, whose edge lies at the zone-boundary point k = (0, 0, 0.5): 3.70 mₑ at 12° from a, 19.6 at 14° from the normal to the ac plane and 200 normal to the ab plane, with a harmonic mean of 9.19. Their density-of-states mass, with all bands and valleys, is 8.01 mₑ. At the edge's own wavevector, the next band lies 0.12 eV higher. Among the states within 0.1 eV of the edge, that vertical distance falls to about 0.02 eV.", "Holes, whose edge lies at the zone-boundary point k = (0, 0.5, −0.5): 2.07 mₑ at 3° from b, 6.04 at 14° from c and 59 at 13° from the normal to the bc plane, with a harmonic mean of 4.51. Their density-of-states mass, with all bands and valleys, is 6.25 mₑ. At the edge's own wavevector, the next band lies 0.51 eV lower. Among the states within 0.1 eV of the edge, that vertical distance falls to about 0.22 eV.", "The remaining notes are on the crystal's structure and ground state.", "Its volume ends 8% smaller than in the measured structure from which it began. The calculation leaves out thermal and zero-point expansion.", "In our tests on crystals of molecules, so narrow a gap in r²SCAN+rVV10 was typically 25 to 40% narrower than HSE06's, which may itself be too narrow."], "on_the_method": {"known_error": "We have no test on crystals of molecules or on bands as narrow as its electrons' and holes', whose masses depend strongly on the functional, and whose real carriers often hop as small polarons."}}, "run_times": {"this_property": ["r²SCAN+rVV10 single point with band energies, 6 runs (74 atoms, 18 k-points): from 17 s (bands at 1 k-point) to 2.4 min (bands at 320 k-points) on 16 vCPUs, summing to 5.9 min.", "BoltzTraP2, band interpolation and Boltzmann transport (74 atoms, 7 bands, 574 irreducible k-points): 4 s on 4 vCPUs (Intel Xeon).", "Together these used 94 vCPU-minutes."]}}